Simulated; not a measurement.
{"formula": "CsMnSe2", "space_group": "Immm", "property": "refractive index and optical absorption", "method": {"name": "r²SCAN+rVV10 by independent particles, moved to HSE06's gap, without excitons, local fields, phonons or spin–orbit coupling", "program": "dft", "known_error": "We have no test on magnets, and in our tests on 54 other crystals with direct gaps over 1.2 eV, it missed the refractive index measured below the gap by 3% on average."}, "notes": ["In a magnet one shift for all transitions is crude, and those within an ion's own shell, which colour many such crystals, are missing. Its magnetic order, with its orbitals, has less symmetry than the given structure, and so adds to any difference between polarisations. Domains, or warmth, would average that part out.", "HSE06 can hold up moments and open a false gap in a compound that is really a metal, as many with one d electron or a mixed valence are.", "The onsets share the error of HSE06's gap. In our tests on 44 magnetic insulators of 3d metals, HSE06 missed the measured gap, mostly an edge of absorption, by 0.7 eV on average, and was usually too wide.", "The remaining notes are on the crystal's structure and ground state.", "r²SCAN+rVV10 can choose the wrong magnetic order, or give one to a crystal that really has none."], "caution": "Some of these results are doubtful; see the notes after them.", "structure": {"cell": {"a": 6.197, "b": 7.208, "c": 11.579}, "sites": [["Cs", "4i", 0, 0, 0.3219], ["Mn", "4e", 0.2602, 0, 0], ["Se", "4g", 0, 0.2468, 0], ["Se", "4j", 0.5, 0, 0.1627]], "relaxed_in": "r²SCAN+rVV10", "starting_structure": "a calculated one from the Alexandria database"}, "values": {"refractive_index_at_long_wavelengths": 3.07, "electronic_permittivity": 9.45, "refractive_index_at_589_nm": 1.92, "refractive_index_at_589_nm_by_polarisation": {"along a": 2.0, "along b": 1.52, "along c": 2.23}, "birefringence_at_long_wavelengths": 1.229, "birefringence_at_589_nm": 0.718, "abbe_number": null, "onset_of_direct_absorption_at_1_per_μm_eV": 0.59, "onset_above_band_gap_eV": 0.04, "onset_of_direct_absorption_at_10_per_μm_eV": 0.78, "direct_absorption_at_589_nm_per_μm": 7.3, "efficiency_of_an_ideal_solar_cell_0.5_μm_thick_by_direct_absorption_percent": 16.3}, "ground_state": {"method": "r²SCAN+rVV10", "program": "dft", "energy_above_hull_meV_per_atom": 79, "magnetic_order": "antiferromagnetic"}, "notes_on_the_results": {"notes": ["Every transition is moved up by 0.26 eV, which makes the least direct gap 0.57 eV, as in HSE06. That is also its band gap, to within 0.02 eV.", "The transition across r²SCAN+rVV10's least direct gap is forbidden or nearly so: its Kane energy 2|p|²/m is under 0.01 eV. The first transition at that point whose mean Kane energy is 1 eV or more lies 2.08 eV higher.", "The polarisations' onsets lie close together: their spread, from where one reaches 1 per μm to where all do, is 0.06 eV.", "Up to 8 eV, the mean ε₂, smoothed by 0.1 eV, has 5 peaks, of which the lowest in energy and the most prominent are 11 at 1.0 eV, 1.8 at 2.0 eV, 4.0 at 3.4 eV and 4.2 at 3.9 eV.", "Light of 589 nm lies above the direct gap, so the index there is the real part of a complex one, which we haven't tested and which can change fast with the wavelength. The mean index doesn't rise from 656 nm to 486, where it is 2.41 and 2.35, so it has no Abbe number.", "Sunlight (AM1.5G) offers 64.8 mA/cm² above the band gap of 0.55 eV, of which a film 500 nm thick on a mirror, with no reflection at its front, absorbs 61.8. With only the radiative loss of a perfect absorber with that gap, a film's efficiency would be 16.3%.", "The order of its spins splits polarisations that the given structure makes alike, so the spread of the onsets is unsure, and the birefringence may owe something to that order.", "The remaining notes are on the crystal's structure and ground state.", "The crystal's relaxation began in space group Imm2 with 8 atoms in the primitive cell, and ended within 0.03 Å of the higher symmetry of space group Immm.", "In its magnetic order, a distortion strains the crystal by up to 0.2%, which is averaged out in the structure that is given.", "Calculated moments can open a gap as narrow as this crystal's in one that is really a metal, as r²SCAN's do in TaSe₂, though a real gap may also be wider."]}, "run_times": {"this_property": ["HSE06 single point with band energies, 2 runs (16 atoms, 18 k-points, spin-polarised): 1.9 min (bands at 5 k-points) and 2.3 min (bands at 6 k-points) on 16 vCPUs (Intel Xeon).", "HSE06 single point with band energies (16 atoms, 18 k-points, bands at 6 k-points, spin-polarised): 42 s on 32 vCPUs (Intel Xeon).", "PBEsol+U single point, 2 runs (16 atoms, 9 k-points, spin-polarised): 11 s each on 4 vCPUs (Intel Xeon).", "PBEsol+U search for the lowest filling of the orbitals (16 atoms, 9 k-points, spin-polarised, light settings): 11 s on 4 vCPUs (Intel Xeon).", "r²SCAN+rVV10 single point with independent-particle optics (16 atoms, 75 k-points, 222 bands, k·p interpolation between the k-points, spin-polarised): 2.8 min on 16 vCPUs (Intel Xeon).", "r²SCAN+rVV10 single point with independent-particle optics (16 atoms, 75 k-points, 1 k-point for the optics, 42 empty bands, spin-polarised): 81 s on 16 vCPUs (Intel Xeon).", "Together these used 2.6 vCPU-hours."]}}